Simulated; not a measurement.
{"series": "Gases splitting across Si–Si in silicon-rich hydrogenated amorphous silicon nitride (SiN:H) with 13% H", "what_changes": "the gas", "about": "These values are gathered from the members' own records, and the series may have further members that aren't given here. A pair of members is compared in the methods that have both. The methods disagree on it if two put it in opposite orders, each by more than any stated margin, and it's otherwise too close to tell if one is within that margin. Signs are counted likewise. A percentage is null where the mean size is within the margin. Agreement between methods doesn't show that they're right.", "quantities": [{"quantity": "the lowest top over the free gas, in eV", "methods_and_checks": ["Plane-wave PAW DFT in VASP 6.6.1, at Γ, in periodic amorphous cells with no surface, which a learned potential quenched or annealed and DFT relaxed. The learned potential PET-MAD searched the bonds, and r²SCAN+rVV10 repeated a few. The other methods are single points at its structures. A molecule H–Y splits across a bond M–X, to give M–Y and X–H. It reacts, with no second one to help it, and energies have no zero-point term. A top is a path's highest saddle, and its barrier counts from the lowest minimum found before it, inside the film. A lowest value is among the few bonds that DFT repeated, and a typical one is a mean over about three near the potential's median. Energies over the free gas include the strain of making room in a cell of fixed volume, which a surface would spare, and which can outweigh the bonds' own energies in a dense film or for a large molecule. At a metal, Y usually ends among several cations, of which M is only one and needn't be the nearest, so a film's different bonds can give much the same products. In a silicate X may have no second Si, so that the reaction there cuts no bridge between two Si. These reactions missed our thin check against measurements: the lowest energies of reaction were about 1.1 eV (530%) too low, the measured ones lay between our lowest and typical ones, and one of three orders was wrong. In small molecules all four functionals put such tops about 0.2 eV (15%) under CCSD(T)'s, so their agreement doesn't bound the error. A typical value is also unsure by about 0.2 eV (11 to 27%), from the choice of bonds. In films with a metal, a harder search moved values by up to 0.4 eV (about half their size), and a large molecule's typical ones by far more."], "members": [{"member": "H₂", "r²SCAN+rVV10": 1.35, "r²SCAN": 1.44, "rev-vdW-DF2": 1.46, "PBE0-D3(BJ)": 1.29}, {"member": "NH₃", "note": "The path's stretches weren't all joined by saddles' own descents, so it may have a further hump.", "r²SCAN+rVV10": 0.47, "r²SCAN": 0.72, "rev-vdW-DF2": 0.66, "PBE0-D3(BJ)": 0.35}, {"member": "H₂O", "r²SCAN+rVV10": 0.13, "r²SCAN": 0.33, "rev-vdW-DF2": 0.29, "PBE0-D3(BJ)": 0.13}, {"member": "HF", "r²SCAN+rVV10": 0.22, "r²SCAN": 0.36, "rev-vdW-DF2": 0.34, "PBE0-D3(BJ)": 0.35}, {"member": "HCl", "note": "Of the 6 bonds studied, the molecule splits at another bond first at 1. M and X stay bonded. The path's stretches weren't all joined by saddles' own descents, so it may have a further hump.", "r²SCAN+rVV10": 0.78, "r²SCAN": 1.12, "rev-vdW-DF2": 0.81, "PBE0-D3(BJ)": 0.78}], "agreement": {"margin": 0.1, "all methods": {"on_each_member's_sign": {"agree": 5, "disagree": 0}, "on_each_pair's_order": {"agree": 8, "disagree": 0, "too_close_to_tell": 2}}, "r²SCAN against r²SCAN+rVV10": {"on_each_member's_sign": {"agree": 5, "disagree": 0}, "on_each_pair's_order": {"agree": 9, "disagree": 0, "too_close_to_tell": 1}, "mean_difference": 0.204, "mean_absolute_difference_as_percent_of_the_mean_size": 34.6, "mean_absolute_difference_in_changes_between_members_as_percent_of_their_mean_size": 20.3}, "rev-vdW-DF2 against r²SCAN+rVV10": {"on_each_member's_sign": {"agree": 5, "disagree": 0}, "on_each_pair's_order": {"agree": 9, "disagree": 0, "too_close_to_tell": 1}, "mean_difference": 0.122, "mean_absolute_difference_as_percent_of_the_mean_size": 20.7, "mean_absolute_difference_in_changes_between_members_as_percent_of_their_mean_size": 12.3}, "PBE0-D3(BJ) against r²SCAN+rVV10": {"on_each_member's_sign": {"agree": 5, "disagree": 0}, "on_each_pair's_order": {"agree": 8, "disagree": 0, "too_close_to_tell": 2}, "mean_difference": -0.01, "mean_absolute_difference_as_percent_of_the_mean_size": 10.5, "mean_absolute_difference_in_changes_between_members_as_percent_of_their_mean_size": 18.7}}}, {"quantity": "the barrier at the bond with the lowest top, in eV", "methods_and_checks": ["Plane-wave PAW DFT in VASP 6.6.1, at Γ, in periodic amorphous cells with no surface, which a learned potential quenched or annealed and DFT relaxed. The learned potential PET-MAD searched the bonds, and r²SCAN+rVV10 repeated a few. The other methods are single points at its structures. A molecule H–Y splits across a bond M–X, to give M–Y and X–H. It reacts, with no second one to help it, and energies have no zero-point term. A top is a path's highest saddle, and its barrier counts from the lowest minimum found before it, inside the film. A lowest value is among the few bonds that DFT repeated, and a typical one is a mean over about three near the potential's median. Energies over the free gas include the strain of making room in a cell of fixed volume, which a surface would spare, and which can outweigh the bonds' own energies in a dense film or for a large molecule. At a metal, Y usually ends among several cations, of which M is only one and needn't be the nearest, so a film's different bonds can give much the same products. In a silicate X may have no second Si, so that the reaction there cuts no bridge between two Si. These reactions missed our thin check against measurements: the lowest energies of reaction were about 1.1 eV (530%) too low, the measured ones lay between our lowest and typical ones, and one of three orders was wrong. In small molecules all four functionals put such tops about 0.2 eV (15%) under CCSD(T)'s, so their agreement doesn't bound the error. A typical value is also unsure by about 0.2 eV (11 to 27%), from the choice of bonds. In films with a metal, a harder search moved values by up to 0.4 eV (about half their size), and a large molecule's typical ones by far more."], "members": [{"member": "H₂", "r²SCAN+rVV10": 1.46, "r²SCAN": 1.45, "rev-vdW-DF2": 1.58, "PBE0-D3(BJ)": 1.46}, {"member": "NH₃", "note": "The path's stretches weren't all joined by saddles' own descents, so it may have a further hump.", "r²SCAN+rVV10": 1.07, "r²SCAN": 1.05, "rev-vdW-DF2": 1.2, "PBE0-D3(BJ)": 1.01}, {"member": "H₂O", "r²SCAN+rVV10": 0.85, "r²SCAN": 0.85, "rev-vdW-DF2": 0.96, "PBE0-D3(BJ)": 0.82}, {"member": "HF", "r²SCAN+rVV10": 0.95, "r²SCAN": 0.94, "rev-vdW-DF2": 1.01, "PBE0-D3(BJ)": 1.01}, {"member": "HCl", "note": "Of the 6 bonds studied, the molecule splits at another bond first at 1. M and X stay bonded. The path's stretches weren't all joined by saddles' own descents, so it may have a further hump.", "r²SCAN+rVV10": 1.24, "r²SCAN": 1.24, "rev-vdW-DF2": 1.24, "PBE0-D3(BJ)": 1.28}], "agreement": {"margin": 0.1, "all methods": {"on_each_member's_sign": {"agree": 5, "disagree": 0}, "on_each_pair's_order": {"agree": 7, "disagree": 0, "too_close_to_tell": 3}}, "r²SCAN against r²SCAN+rVV10": {"on_each_member's_sign": {"agree": 5, "disagree": 0}, "on_each_pair's_order": {"agree": 9, "disagree": 0, "too_close_to_tell": 1}, "mean_difference": -0.008, "mean_absolute_difference_as_percent_of_the_mean_size": 0.7, "mean_absolute_difference_in_changes_between_members_as_percent_of_their_mean_size": 3.3}, "rev-vdW-DF2 against r²SCAN+rVV10": {"on_each_member's_sign": {"agree": 5, "disagree": 0}, "on_each_pair's_order": {"agree": 8, "disagree": 0, "too_close_to_tell": 2}, "mean_difference": 0.084, "mean_absolute_difference_as_percent_of_the_mean_size": 7.5, "mean_absolute_difference_in_changes_between_members_as_percent_of_their_mean_size": 21.2}, "PBE0-D3(BJ) against r²SCAN+rVV10": {"on_each_member's_sign": {"agree": 5, "disagree": 0}, "on_each_pair's_order": {"agree": 8, "disagree": 0, "too_close_to_tell": 2}, "mean_difference": 0.002, "mean_absolute_difference_as_percent_of_the_mean_size": 3.4, "mean_absolute_difference_in_changes_between_members_as_percent_of_their_mean_size": 20.5}}}, {"quantity": "the lowest energy of reaction, in eV", "methods_and_checks": ["Plane-wave PAW DFT in VASP 6.6.1, at Γ, in periodic amorphous cells with no surface, which a learned potential quenched or annealed and DFT relaxed. The learned potential PET-MAD searched the bonds, and r²SCAN+rVV10 repeated a few. The other methods are single points at its structures. A molecule H–Y splits across a bond M–X, to give M–Y and X–H. It reacts, with no second one to help it, and energies have no zero-point term. A top is a path's highest saddle, and its barrier counts from the lowest minimum found before it, inside the film. A lowest value is among the few bonds that DFT repeated, and a typical one is a mean over about three near the potential's median. Energies over the free gas include the strain of making room in a cell of fixed volume, which a surface would spare, and which can outweigh the bonds' own energies in a dense film or for a large molecule. At a metal, Y usually ends among several cations, of which M is only one and needn't be the nearest, so a film's different bonds can give much the same products. In a silicate X may have no second Si, so that the reaction there cuts no bridge between two Si. These reactions missed our thin check against measurements: the lowest energies of reaction were about 1.1 eV (530%) too low, the measured ones lay between our lowest and typical ones, and one of three orders was wrong. In small molecules all four functionals put such tops about 0.2 eV (15%) under CCSD(T)'s, so their agreement doesn't bound the error. A typical value is also unsure by about 0.2 eV (11 to 27%), from the choice of bonds. In films with a metal, a harder search moved values by up to 0.4 eV (about half their size), and a large molecule's typical ones by far more."], "members": [{"member": "H₂", "r²SCAN+rVV10": -1.85, "r²SCAN": -1.75, "rev-vdW-DF2": -1.68, "PBE0-D3(BJ)": -1.8}, {"member": "NH₃", "r²SCAN+rVV10": -2.47, "r²SCAN": -2.2, "rev-vdW-DF2": -2.22, "PBE0-D3(BJ)": -2.38}, {"member": "H₂O", "r²SCAN+rVV10": -3.05, "r²SCAN": -2.84, "rev-vdW-DF2": -2.77, "PBE0-D3(BJ)": -2.86}, {"member": "HF", "r²SCAN+rVV10": -3.4, "r²SCAN": -3.25, "rev-vdW-DF2": -3.09, "PBE0-D3(BJ)": -3.13}, {"member": "HCl", "r²SCAN+rVV10": -0.99, "r²SCAN": -0.72, "rev-vdW-DF2": -0.77, "PBE0-D3(BJ)": -1.13}], "agreement": {"margin": 0.1, "all methods": {"on_each_member's_sign": {"agree": 5, "disagree": 0}, "on_each_pair's_order": {"agree": 10, "disagree": 0}}, "r²SCAN against r²SCAN+rVV10": {"on_each_member's_sign": {"agree": 5, "disagree": 0}, "on_each_pair's_order": {"agree": 10, "disagree": 0}, "mean_difference": 0.2, "mean_absolute_difference_as_percent_of_the_mean_size": 8.5, "mean_absolute_difference_in_changes_between_members_as_percent_of_their_mean_size": 7.6}, "rev-vdW-DF2 against r²SCAN+rVV10": {"on_each_member's_sign": {"agree": 5, "disagree": 0}, "on_each_pair's_order": {"agree": 10, "disagree": 0}, "mean_difference": 0.246, "mean_absolute_difference_as_percent_of_the_mean_size": 10.5, "mean_absolute_difference_in_changes_between_members_as_percent_of_their_mean_size": 5.6}, "PBE0-D3(BJ) against r²SCAN+rVV10": {"on_each_member's_sign": {"agree": 5, "disagree": 0}, "on_each_pair's_order": {"agree": 10, "disagree": 0}, "mean_difference": 0.092, "mean_absolute_difference_as_percent_of_the_mean_size": 6.3, "mean_absolute_difference_in_changes_between_members_as_percent_of_their_mean_size": 15.9}}}, {"quantity": "a typical top over the free gas, in eV", "methods_and_checks": ["Plane-wave PAW DFT in VASP 6.6.1, at Γ, in periodic amorphous cells with no surface, which a learned potential quenched or annealed and DFT relaxed. The learned potential PET-MAD searched the bonds, and r²SCAN+rVV10 repeated a few. The other methods are single points at its structures. A molecule H–Y splits across a bond M–X, to give M–Y and X–H. It reacts, with no second one to help it, and energies have no zero-point term. A top is a path's highest saddle, and its barrier counts from the lowest minimum found before it, inside the film. A lowest value is among the few bonds that DFT repeated, and a typical one is a mean over about three near the potential's median. Energies over the free gas include the strain of making room in a cell of fixed volume, which a surface would spare, and which can outweigh the bonds' own energies in a dense film or for a large molecule. At a metal, Y usually ends among several cations, of which M is only one and needn't be the nearest, so a film's different bonds can give much the same products. In a silicate X may have no second Si, so that the reaction there cuts no bridge between two Si. These reactions missed our thin check against measurements: the lowest energies of reaction were about 1.1 eV (530%) too low, the measured ones lay between our lowest and typical ones, and one of three orders was wrong. In small molecules all four functionals put such tops about 0.2 eV (15%) under CCSD(T)'s, so their agreement doesn't bound the error. A typical value is also unsure by about 0.2 eV (11 to 27%), from the choice of bonds. In films with a metal, a harder search moved values by up to 0.4 eV (about half their size), and a large molecule's typical ones by far more."], "members": [{"member": "H₂", "note": "It's over 3 bonds. A doubt at one of them: The path's stretches weren't all joined by saddles' own descents, so it may have a further hump. A doubt at one of them: The path's stretches weren't all joined by saddles' own descents, so it may have a further hump.", "r²SCAN+rVV10": 2.41, "r²SCAN": 2.52, "rev-vdW-DF2": 2.38, "PBE0-D3(BJ)": 2.39}, {"member": "NH₃", "note": "It's over 3 bonds. The potential found a path of this reaction's own at only 13 of 24 random bonds. A doubt at one of them: The path's stretches weren't all joined by saddles' own descents, so it may have a further hump.", "r²SCAN+rVV10": 2.48, "r²SCAN": 2.77, "rev-vdW-DF2": 2.5, "PBE0-D3(BJ)": 2.34}, {"member": "H₂O", "note": "It's over 3 bonds. The potential found a path of this reaction's own at only 6 of 24 random bonds. M and X stay bonded at 1 of them.", "r²SCAN+rVV10": 1.57, "r²SCAN": 1.81, "rev-vdW-DF2": 1.62, "PBE0-D3(BJ)": 1.65}, {"member": "HF", "note": "It's over 3 bonds. The potential found a path of this reaction's own at only 12 of 24 random bonds.", "r²SCAN+rVV10": 1.46, "r²SCAN": 1.65, "rev-vdW-DF2": 1.49, "PBE0-D3(BJ)": 1.68}, {"member": "HCl", "note": "It's over 3 bonds. The potential found a path of this reaction's own at only 5 of 24 random bonds. M and X stay bonded at 1 of them.", "r²SCAN+rVV10": 2.5, "r²SCAN": 2.86, "rev-vdW-DF2": 2.4, "PBE0-D3(BJ)": 2.42}], "agreement": {"margin": 0.1, "all methods": {"on_each_member's_sign": {"agree": 5, "disagree": 0}, "on_each_pair's_order": {"agree": 6, "disagree": 0, "too_close_to_tell": 4}}, "r²SCAN against r²SCAN+rVV10": {"on_each_member's_sign": {"agree": 5, "disagree": 0}, "on_each_pair's_order": {"agree": 7, "disagree": 0, "too_close_to_tell": 3}, "mean_difference": 0.238, "mean_absolute_difference_as_percent_of_the_mean_size": 11.4, "mean_absolute_difference_in_changes_between_members_as_percent_of_their_mean_size": 20.1}, "rev-vdW-DF2 against r²SCAN+rVV10": {"on_each_member's_sign": {"agree": 5, "disagree": 0}, "on_each_pair's_order": {"agree": 7, "disagree": 0, "too_close_to_tell": 3}, "mean_difference": -0.006, "mean_absolute_difference_as_percent_of_the_mean_size": 2.2, "mean_absolute_difference_in_changes_between_members_as_percent_of_their_mean_size": 12.0}, "PBE0-D3(BJ) against r²SCAN+rVV10": {"on_each_member's_sign": {"agree": 5, "disagree": 0}, "on_each_pair's_order": {"agree": 6, "disagree": 0, "too_close_to_tell": 4}, "mean_difference": 0.012, "mean_absolute_difference_as_percent_of_the_mean_size": 5.2, "mean_absolute_difference_in_changes_between_members_as_percent_of_their_mean_size": 29.4}}}, {"quantity": "a typical barrier, in eV", "methods_and_checks": ["Plane-wave PAW DFT in VASP 6.6.1, at Γ, in periodic amorphous cells with no surface, which a learned potential quenched or annealed and DFT relaxed. The learned potential PET-MAD searched the bonds, and r²SCAN+rVV10 repeated a few. The other methods are single points at its structures. A molecule H–Y splits across a bond M–X, to give M–Y and X–H. It reacts, with no second one to help it, and energies have no zero-point term. A top is a path's highest saddle, and its barrier counts from the lowest minimum found before it, inside the film. A lowest value is among the few bonds that DFT repeated, and a typical one is a mean over about three near the potential's median. Energies over the free gas include the strain of making room in a cell of fixed volume, which a surface would spare, and which can outweigh the bonds' own energies in a dense film or for a large molecule. At a metal, Y usually ends among several cations, of which M is only one and needn't be the nearest, so a film's different bonds can give much the same products. In a silicate X may have no second Si, so that the reaction there cuts no bridge between two Si. These reactions missed our thin check against measurements: the lowest energies of reaction were about 1.1 eV (530%) too low, the measured ones lay between our lowest and typical ones, and one of three orders was wrong. In small molecules all four functionals put such tops about 0.2 eV (15%) under CCSD(T)'s, so their agreement doesn't bound the error. A typical value is also unsure by about 0.2 eV (11 to 27%), from the choice of bonds. In films with a metal, a harder search moved values by up to 0.4 eV (about half their size), and a large molecule's typical ones by far more."], "members": [{"member": "H₂", "note": "It's over 3 bonds. A doubt at one of them: The path's stretches weren't all joined by saddles' own descents, so it may have a further hump. A doubt at one of them: The path's stretches weren't all joined by saddles' own descents, so it may have a further hump.", "r²SCAN+rVV10": 1.91, "r²SCAN": 1.91, "rev-vdW-DF2": 1.89, "PBE0-D3(BJ)": 1.99}, {"member": "NH₃", "note": "It's over 3 bonds. The potential found a path of this reaction's own at only 13 of 24 random bonds. A doubt at one of them: The path's stretches weren't all joined by saddles' own descents, so it may have a further hump.", "r²SCAN+rVV10": 2.05, "r²SCAN": 2.05, "rev-vdW-DF2": 2.04, "PBE0-D3(BJ)": 2.01}, {"member": "H₂O", "note": "It's over 3 bonds. The potential found a path of this reaction's own at only 6 of 24 random bonds. M and X stay bonded at 1 of them.", "r²SCAN+rVV10": 1.53, "r²SCAN": 1.54, "rev-vdW-DF2": 1.52, "PBE0-D3(BJ)": 1.62}, {"member": "HF", "note": "It's over 3 bonds. The potential found a path of this reaction's own at only 12 of 24 random bonds.", "r²SCAN+rVV10": 1.78, "r²SCAN": 1.78, "rev-vdW-DF2": 1.72, "PBE0-D3(BJ)": 1.88}, {"member": "HCl", "note": "It's over 3 bonds. The potential found a path of this reaction's own at only 5 of 24 random bonds. M and X stay bonded at 1 of them.", "r²SCAN+rVV10": 1.0, "r²SCAN": 1.0, "rev-vdW-DF2": 0.97, "PBE0-D3(BJ)": 1.09}], "agreement": {"margin": 0.1, "all methods": {"on_each_member's_sign": {"agree": 5, "disagree": 0}, "on_each_pair's_order": {"agree": 9, "disagree": 0, "too_close_to_tell": 1}}, "r²SCAN against r²SCAN+rVV10": {"on_each_member's_sign": {"agree": 5, "disagree": 0}, "on_each_pair's_order": {"agree": 10, "disagree": 0}, "mean_difference": 0.002, "mean_absolute_difference_as_percent_of_the_mean_size": 0.1, "mean_absolute_difference_in_changes_between_members_as_percent_of_their_mean_size": 0.8}, "rev-vdW-DF2 against r²SCAN+rVV10": {"on_each_member's_sign": {"agree": 5, "disagree": 0}, "on_each_pair's_order": {"agree": 10, "disagree": 0}, "mean_difference": -0.026, "mean_absolute_difference_as_percent_of_the_mean_size": 1.6, "mean_absolute_difference_in_changes_between_members_as_percent_of_their_mean_size": 4.8}, "PBE0-D3(BJ) against r²SCAN+rVV10": {"on_each_member's_sign": {"agree": 5, "disagree": 0}, "on_each_pair's_order": {"agree": 9, "disagree": 0, "too_close_to_tell": 1}, "mean_difference": 0.064, "mean_absolute_difference_as_percent_of_the_mean_size": 4.8, "mean_absolute_difference_in_changes_between_members_as_percent_of_their_mean_size": 11.7}}}, {"quantity": "a typical energy of reaction, in eV", "methods_and_checks": ["Plane-wave PAW DFT in VASP 6.6.1, at Γ, in periodic amorphous cells with no surface, which a learned potential quenched or annealed and DFT relaxed. The learned potential PET-MAD searched the bonds, and r²SCAN+rVV10 repeated a few. The other methods are single points at its structures. A molecule H–Y splits across a bond M–X, to give M–Y and X–H. It reacts, with no second one to help it, and energies have no zero-point term. A top is a path's highest saddle, and its barrier counts from the lowest minimum found before it, inside the film. A lowest value is among the few bonds that DFT repeated, and a typical one is a mean over about three near the potential's median. Energies over the free gas include the strain of making room in a cell of fixed volume, which a surface would spare, and which can outweigh the bonds' own energies in a dense film or for a large molecule. At a metal, Y usually ends among several cations, of which M is only one and needn't be the nearest, so a film's different bonds can give much the same products. In a silicate X may have no second Si, so that the reaction there cuts no bridge between two Si. These reactions missed our thin check against measurements: the lowest energies of reaction were about 1.1 eV (530%) too low, the measured ones lay between our lowest and typical ones, and one of three orders was wrong. In small molecules all four functionals put such tops about 0.2 eV (15%) under CCSD(T)'s, so their agreement doesn't bound the error. A typical value is also unsure by about 0.2 eV (11 to 27%), from the choice of bonds. In films with a metal, a harder search moved values by up to 0.4 eV (about half their size), and a large molecule's typical ones by far more."], "members": [{"member": "H₂", "note": "It's over 3 bonds.", "r²SCAN+rVV10": 0.17, "r²SCAN": 0.25, "rev-vdW-DF2": 0.36, "PBE0-D3(BJ)": 0.02}, {"member": "NH₃", "note": "It's over 3 bonds. The potential found a path of this reaction's own at only 13 of 24 random bonds.", "r²SCAN+rVV10": 0.74, "r²SCAN": 1.01, "rev-vdW-DF2": 0.92, "PBE0-D3(BJ)": 0.56}, {"member": "H₂O", "note": "It's over 3 bonds. The potential found a path of this reaction's own at only 6 of 24 random bonds. M and X stay bonded at 1 of them.", "r²SCAN+rVV10": -0.04, "r²SCAN": 0.18, "rev-vdW-DF2": 0.19, "PBE0-D3(BJ)": -0.05}, {"member": "HF", "note": "It's over 3 bonds. The potential found a path of this reaction's own at only 12 of 24 random bonds.", "r²SCAN+rVV10": -0.93, "r²SCAN": -0.77, "rev-vdW-DF2": -0.61, "PBE0-D3(BJ)": -0.79}, {"member": "HCl", "note": "It's over 3 bonds. The potential found a path of this reaction's own at only 5 of 24 random bonds. M and X stay bonded at 1 of them.", "r²SCAN+rVV10": 0.83, "r²SCAN": 1.16, "rev-vdW-DF2": 0.96, "PBE0-D3(BJ)": 0.65}], "agreement": {"margin": 0.1, "all methods": {"on_each_member's_sign": {"agree": 3, "disagree": 0, "too_close_to_tell": 2}, "on_each_pair's_order": {"agree": 8, "disagree": 0, "too_close_to_tell": 2}}, "r²SCAN against r²SCAN+rVV10": {"on_each_member's_sign": {"agree": 4, "disagree": 0, "too_close_to_tell": 1}, "on_each_pair's_order": {"agree": 8, "disagree": 0, "too_close_to_tell": 2}, "mean_difference": 0.212, "mean_absolute_difference_as_percent_of_the_mean_size": 39.1, "mean_absolute_difference_in_changes_between_members_as_percent_of_their_mean_size": 14.2}, "rev-vdW-DF2 against r²SCAN+rVV10": {"on_each_member's_sign": {"agree": 4, "disagree": 0, "too_close_to_tell": 1}, "on_each_pair's_order": {"agree": 9, "disagree": 0, "too_close_to_tell": 1}, "mean_difference": 0.21, "mean_absolute_difference_as_percent_of_the_mean_size": 38.7, "mean_absolute_difference_in_changes_between_members_as_percent_of_their_mean_size": 10.0}, "PBE0-D3(BJ) against r²SCAN+rVV10": {"on_each_member's_sign": {"agree": 3, "disagree": 0, "too_close_to_tell": 2}, "on_each_pair's_order": {"agree": 8, "disagree": 0, "too_close_to_tell": 2}, "mean_difference": -0.076, "mean_absolute_difference_as_percent_of_the_mean_size": 24.4, "mean_absolute_difference_in_changes_between_members_as_percent_of_their_mean_size": 18.8}}}]}